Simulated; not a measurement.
{"formula": "RhTiF6", "space_group": "P-1", "property": "magnetic ordering temperature, exchange couplings and magnons", "method": {"name": "r²SCAN+U (U = 1.4 eV on Ti) fit to collinear orders' energies, with a classical Monte Carlo", "program": "The DFT code and UppASD 6.0.2", "known_error": "On oxides and fluorides with a U it was mostly too low, and came within a quarter of the measured ordering temperature for 7 of 9 in our first test but only 1 of 11 in a second, where it gave 0.1 to 2 times the measured one, and it was far too high for a ferromagnetic iodide."}, "notes": ["These values belong to the calculated collinear order, which may well not be the real one, and another order would have others.", "The couplings are from the energies of collinear orders, with the relaxed crystal held. 40 runs were made, in cells of up to 32 atoms. The k-meshes have 24 to 60 points.", "The model leaves out anisotropy, which can hold a collinear order against a small gain.", "The Curie–Weiss temperature is much rougher than an ordering temperature, and can have the wrong sign where couplings compete.", "A coupling's neighbours are the number of such pairs that an atom of its first site has, on average.", "With the same couplings, quantum spins S would have mean-field and Curie–Weiss temperatures (S + 1)/S times as large as these classical ones.", "With a U the couplings and magnons may still be too strong. Classical spins order too low, which can hide that in the temperature.", "The remaining notes are on the crystal's structure and ground state.", "r²SCAN+U can choose the wrong magnetic order, or give one to a crystal that really has none."], "caution": "Some of these results are doubtful; see the notes after them.", "values": {"neel_temperature_K": null, "mean_field_temperature_K": null, "curie_weiss_temperature_K": -17, "model_keeps_the_order": false, "magnon_bandwidth_meV": null, "mean_spins_with_what_they_induce_μB": {"Rh": 1.0}, "chief_couplings": [{"pair": "Rh–Rh", "distance_Å": 5.02, "neighbours": 2, "spins": "opposed", "J_meV": -0.12}, {"pair": "Rh–Rh", "distance_Å": 5.14, "neighbours": 2, "spins": "parallel", "J_meV": -0.13}, {"pair": "Rh–Rh", "distance_Å": 5.18, "neighbours": 2, "spins": "opposed", "J_meV": -0.29}, {"pair": "Rh–Rh", "distance_Å": 5.43, "neighbours": 2, "spins": "parallel", "J_meV": -0.07}, {"pair": "Rh–Rh", "distance_Å": 5.55, "neighbours": 2, "spins": "parallel", "J_meV": -0.07}, {"pair": "Rh–Rh", "distance_Å": 5.61, "neighbours": 2, "spins": "opposed", "J_meV": -0.22}, {"pair": "Rh–Rh", "distance_Å": 7.37, "neighbours": 2, "spins": "opposed", "J_meV": 0.1}, {"pair": "Rh–Rh", "distance_Å": 7.41, "neighbours": 2, "spins": "opposed", "J_meV": 0.11}, {"pair": "Rh–Rh", "distance_Å": 7.8, "neighbours": 2, "spins": "opposed", "J_meV": -1.54}, {"pair": "Rh–Rh", "distance_Å": 8.97, "neighbours": 2, "spins": "opposed", "J_meV": -0.01}, {"pair": "Rh–Rh", "distance_Å": 9.0, "neighbours": 2, "spins": "parallel", "J_meV": 0.0}, {"pair": "Rh–Rh", "distance_Å": 9.02, "neighbours": 2, "spins": "opposed", "J_meV": 0.01}]}, "structure": {"cell": {"a": 5.018, "b": 5.139, "c": 5.425, "alpha": 63.25, "beta": 89.66, "gamma": 61.3}, "sites": [["Rh", "1a", 0, 0, 0], ["Ti", "1f", 0.5, 0, 0.5], ["F", "2i", 0.1335, 0.134, 0.254], ["F", "2i", 0.2525, 0.1405, 0.7342], ["F", "2i", 0.4251, 0.437, 0.28]], "relaxed_in": "r²SCAN+U (U = 1.4 eV on Ti)", "starting_structure": "a calculated one from the Alexandria database"}, "ground_state": {"method": "r²SCAN+U", "program": "dft", "energy_above_hull_meV_per_atom": 65, "magnetic_order": "antiferromagnetic"}, "notes_on_the_results": {"notes": ["They are fitted to E = −Σ J e·e over pairs of unit vectors, so a positive J favours parallel spins. There are 16 couplings, out to 9.1 Å, which take in those of longer bonds. Of the couplings, 4 are too small to tell from none, and taken as none. The fit misses the energies by 0.01 meV per spin, where those energies span 4.0 meV per spin. One of the orders lies 0.09 meV per spin below the calculated order.", "All of one atom's couplings add up to: Rh +3.37 meV. In such a sum each counts as positive where it favours this order. In the model, parallel spins lie 3.9 meV per spin above this order, with the structure held.", "Cooled in UppASD, the model ends in a spiral or canted state, 0.32 meV per spin below this order. That gain is 15.9% of the cooled state's energy. In that state the Rh–Rh pairs at 5.61 Å that are opposed in this order have a mean cosine of −0.20, and the Rh–Rh pairs at 7.41 Å that are opposed in this order have a mean cosine of +0.93.", "In a classical Monte Carlo (UppASD) the cooled state orders at 8.7 K, against 15 K in mean field. Since that state isn't the collinear order that was calculated, neither of its temperatures is given as a value.", "The remaining notes are on the crystal's structure and ground state.", "The crystal has moments on Rh, which has no U, and in our tests on such compounds the gap in r²SCAN+U was typically a third of HSE06's.", "The ground state leaves out spin–orbit coupling, which is strong on Rh, and can change or remove the moments, and with them the order and any gap."]}, "run_times": {"this_property": ["r²SCAN+U single point, 40 runs (spin-polarised): from 6 s (16 atoms, 48 k-points) to 43 s (32 atoms, 24 k-points) on 16 vCPUs, summing to 12 min.", "UppASD, classical Heisenberg Monte Carlo temperature scan with the model's ground state (2 spins and 24 couplings per cell, supercells of some thousands of spins): 45 s on 16 vCPUs (AMD EPYC).", "Together these used 3.3 vCPU-hours."]}}